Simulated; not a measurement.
{"formula": "MnZrTe4", "space_group": "P2/m", "property": "plasma frequency and Fermi velocity", "method": {"name": "r²SCAN+rVV10", "program": "The DFT code and BoltzTraP2 26.3.1", "known_error": "In our tests on 28 metals, its plasma frequencies missed the measured ones by 13% in the median and were mostly too high, most of all in the magnets Fe and FeSn, at 1.7 and 2.6 times the measured."}, "notes": ["BoltzTraP2 interpolated the bands from 850 irreducible k-points. The sums over the Fermi surface are at 300 K, without spin–orbit coupling. The plasma frequency is Drude's, unscreened. All electrons are taken to have one mean free path λ, which isn't calculated. Correlations that make electrons heavier are left out.", "These are the figures of the magnetic order that is given, and can change much with that order.", "The remaining notes are on the crystal's structure and ground state.", "r²SCAN+rVV10 can give a metal moments that are too large, or that the real one lacks, and can choose the wrong order."], "structure": {"cell": {"a": 6.513, "b": 3.956, "c": 6.749, "beta": 91.4}, "sites": [["Mn", "1a", 0, 0, 0], ["Zr", "1f", 0, 0.5, 0.5], ["Te", "2m", 0.2693, 0, 0.68], ["Te", "2n", 0.248, 0.5, 0.1547]], "relaxed_in": "r²SCAN+rVV10", "starting_structure": "a calculated one from the Alexandria database"}, "values": {"plasma_frequency_eV": 2.92, "rms_fermi_velocity_1e5_m_per_s": 4.48, "resistivity_times_mean_free_path_1e-16_ohm_m2": 28.5, "lowest_plasma_frequency_eV": 2.31, "highest_plasma_frequency_eV": 3.3, "resistivity_times_mean_free_path_along_best_axis_1e-16_ohm_m2": 21.6, "resistivity_times_mean_free_path_along_worst_axis_1e-16_ohm_m2": 46.4, "spin_polarisation_of_current_percent": 44}, "ground_state": {"method": "r²SCAN+rVV10", "program": "dft", "energy_above_hull_meV_per_atom": 70, "magnetic_order": "ferromagnetic"}, "notes_on_the_results": {"notes": ["The plasma frequency is 3.30 eV at 10° from c, 3.05 along b and 2.31 at 10° from the normal to the bc plane, with a root mean square of 2.92.", "The resistivity times λ is 21.6 × 10⁻¹⁶ Ω m² at 7° from c, 26.7 along b and 46.4 at 7° from the normal to the bc plane, with a harmonic mean of 28.5.", "The mean plasma frequency is 2.48 eV for the majority spin and 1.54 eV for the minority spin, which add in squares. In these sums the two spins have 0.39 and 0.08 states per eV and atom, with root-mean-square velocities of 4.16 and 5.85 × 10⁵ m/s. With one relaxation time, the current's spin polarisation is 44%, in favour of the majority spin."]}, "run_times": {"this_property": ["r²SCAN+rVV10 single point with band energies, 5 runs (6 atoms, 512 k-points, spin-polarised): from 22 s (bands at 117 k-points) to 34 s (bands at 850 k-points) on 16 vCPUs (AMD EPYC), summing to 2.1 min.", "BoltzTraP2, band interpolation and Boltzmann transport, 3 runs (6 atoms): from 7 s (9 bands, 117 irreducible k-points) to 11 s (10 bands, 850 irreducible k-points) on 4 vCPUs, summing to 26 s.", "Together these used 36 vCPU-minutes."]}}